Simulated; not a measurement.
{"formula": "TiRuSb", "space_group": "Pnma", "property": "Mössbauer parameters", "of": {"nucleus": "121Sb"}, "method": {"name": "r²SCAN", "program": "dft", "known_error": "In our tests its isomer shifts missed 16 measured ones by 0.5 mm/s on average, and its quadrupole couplings missed 83 measured ones of various elements, three of them Sb's, by 10% in the median."}, "notes": ["The parameters are for atoms at rest. Velocities are for the γ ray of 37.13 keV. The coupling is eQVzz, for the ground level's tabulated quadrupole moment Q of −543 mb (Stone, IAEA, INDC(NDS)-0833, 2021).", "The isomer shift is against InSb, from the density at the nucleus by a straight line that is fitted to the measured shifts of 16 sites. In our tests that line put InSb itself at +0.47 mm/s, and not at zero. How well it ranks similar crystals hasn't been tested.", "Spin–orbit coupling is left out, which can move the gradients at and beside Sb. In our tests it moved some heavy elements' by next to nothing, and Bi's in Bi₂Se₃ by over half."], "caution": "The crystal's structure or ground state is in some doubt; see the notes after the results.", "values": {"sites": {"Sb": {"isomer_shift_mm_per_s": 2.61, "quadrupole_coupling_mm_per_s": 1.21, "Vzz_1e21_V_per_m2": -2.76, "asymmetry": 0.21, "Vzz_axis": "towards a neighbouring Ru"}}}, "structure": {"cell": {"a": 6.659, "b": 4.165, "c": 7.67}, "sites": [["Ti", "4c", 0.0246, 0.25, 0.2317], ["Ru", "4c", 0.1225, 0.25, 0.5789], ["Sb", "4c", 0.2321, 0.25, 0.9066]], "relaxed_in": "r²SCAN", "starting_structure": "a guess, made by putting other elements into a known structure and scaling its cell"}, "ground_state": {"method": "r²SCAN", "program": "dft", "energy_above_hull_meV_per_atom": 179, "magnetic_order": "none"}, "notes_on_the_results": {"notes": ["By Löwdin's projections, Sb's valence shell holds 1.50 s and 3.63 p electrons, of which the p orbital along the axis of Vzz holds 1.23 electrons, and the two across it 1.20 each on average. These counts move charge from anions to cations, so they compare only between sites with like neighbours, and to about 0.03 electron. In our tests an imbalance of under 0.2 electron followed the gradient poorly. In a few test crystals an s electron was worth about −19 mm/s of shift, and a p electron +1.", "The remaining notes are on the crystal's structure and ground state.", "Another structure of this formula, one from the Materials Project in space group F-43m, lies 87 meV per atom below the crystal."]}, "run_times": {"this_property": ["r²SCAN single point with electric field gradients, 2 runs (12 atoms): 12 s (420 k-points) and 18 s (840 k-points) on 16 vCPUs (AMD EPYC).", "r²SCAN single point (12 atoms, 420 k-points): 14 s on 16 vCPUs (AMD EPYC).", "Together these used 12 vCPU-minutes."]}}